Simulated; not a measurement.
{"formula": "WO(P2O7)", "space_group": "Pnma", "property": "lattice thermal conductivity", "of": {"temperature_K": 300}, "method": {"name": "harmonic phonons by finite displacements in r²SCAN+rVV10", "program": "Our DFT code for the forces and phonopy 4.13 for the interpolation, with our own scripts for the force constants and sums", "known_error": "In our tests of r²SCAN, 11 of 136 crystals with a measured structure had an imaginary mode, and in 7 crystals whose lowest mode was at 20i to 73i cm⁻¹, VASP's lay within 9 cm⁻¹ of it."}, "notes": ["Wavevectors q are in the reciprocal axes of the conventional cell.", "The values leave out spin–orbit coupling.", "The remaining notes are on the crystal's structure and ground state.", "A real form can lie above another if it is made at high pressure or temperature. DFT can also misrank two forms, as r²SCAN puts rutile above anatase, and hcp Co above bcc.", "The gap in r²SCAN+rVV10 is typically 20 to 30% too narrow, by our tests."], "caution": "Some of these results are doubtful; see the notes after them.", "structure": {"cell": {"a": 16.354, "b": 5.164, "c": 6.64}, "sites": [["W", "4c", 0.1254, 0.25, 0.1158], ["P", "4c", 0.3333, 0.25, 0.2854], ["P", "4c", 0.4254, 0.25, 0.9001], ["O", "4c", 0.0131, 0.25, 0.6371], ["O", "4c", 0.0243, 0.25, 0.0697], ["O", "4c", 0.2546, 0.25, 0.173], ["O", "4c", 0.4065, 0.25, 0.134], ["O", "8d", 0.1248, 0.5143, 0.318], ["O", "8d", 0.1556, 0.5104, 0.9171]], "relaxed_in": "r²SCAN+rVV10", "starting_structure": "a calculated one from the Materials Project"}, "values": {"conductivity_W_per_m_K": null}, "ground_state": {"method": "r²SCAN+rVV10", "program": "our DFT code", "energy_above_hull_meV_per_atom": 14, "magnetic_order": "none"}, "notes_on_the_results": {"notes": ["No conductivity was calculated, since the Boltzmann equation needs every phonon to be real.", "There are imaginary modes at 2 of the 8 wavevectors that were calculated. The lowest calculated mode is 34i cm⁻¹ at q = (0, 0, 1/2). It has 94% of its kinetic energy on O. O moves furthest. So the crystal would distort at 0 K, unless zero-point motion prevents it. Heat can make such a structure stable, which harmonic phonons can't show.", "The remaining notes are on the crystal's structure and ground state.", "The crystal lies 14 meV per atom above another structure of this formula, one from the Materials Project in space group C2/m."]}, "run_times": {"this_property": ["Our DFT code, r²SCAN+rVV10 single point, 170 runs: from 20 s (44 atoms, 48 k-points) to 95 s (88 atoms, 24 k-points) on 16 vCPUs, summing to 2.2 h.", "Our DFT code, r²SCAN DFPT permittivity and Born charges with their ground state (44 atoms, 24 k-points, further k-points of its own for the field's response): 86 s on 16 vCPUs (AMD EPYC).", "phonopy, phonon spectrum and thermal properties from given force constants (44 atoms): 10 s on 4 vCPUs (AMD EPYC).", "phonopy, phonon density of states from given force constants (44 atoms): 4 s on 4 vCPUs (AMD EPYC).", "Together these used 35 vCPU-hours."]}}